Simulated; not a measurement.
{"formula": "Mn6O7F5", "space_group": "Amm2", "property": "band gap", "method": {"name": "HSE06, without phonons or spin–orbit coupling", "program": "dft", "known_error": "In our tests on 44 magnetic insulators of 3d metals, HSE06 missed the measured gap, mostly an edge of absorption, by 0.7 eV on average, and was usually too wide."}, "notes": ["The least direct gap is taken within one spin.", "Coordinates of k are in the reciprocal axes of the conventional cell.", "The remaining notes are on the crystal's structure and ground state.", "r²SCAN+U can choose the wrong magnetic order, or give one to a crystal that really has none."], "caution": "The crystal's structure or ground state is in some doubt; see the notes after the results.", "values": {"band_gap_eV": 2.24, "gap_type": "between opposite spins", "valence_top_at": "zone-boundary point k = (0, 0.5, 0.5)", "conduction_bottom_at": "Γ", "least_direct_gap_eV": 2.46, "least_direct_gap_at": "Γ", "sizes_of_the_largest_moments_within_atomic_spheres_μB": {"Mn": 3.37}}, "structure": {"cell": {"a": 8.928, "b": 6.16, "c": 6.928}, "sites": [["Mn", "2a", 0, 0, 0], ["Mn", "2b", 0.5, 0, 0.4747], ["Mn", "4c", 0.1552, 0, 0.4679], ["Mn", "4c", 0.3319, 0, 0.9756], ["O", "2a", 0, 0, 0.2811], ["O", "4e", 0.5, 0.1974, 0.97], ["O", "8f", 0.1623, 0.196, 0.987], ["F", "2a", 0, 0, 0.7188], ["F", "4c", 0.3224, 0, 0.6567], ["F", "4c", 0.3355, 0, 0.2815]], "relaxed_in": "r²SCAN+U (U = 1.7 eV on Mn)", "starting_structure": "a calculated one from the Materials Project"}, "ground_state": {"method": "r²SCAN+U", "program": "dft", "energy_above_hull_meV_per_atom": 36, "band_gap_eV": 0.92, "magnetic_order": "ferrimagnetic", "kind_of_order_is_decided_in_this_method": false}, "notes_on_the_results": {"notes": ["The valence top is in the majority spin, and the conduction bottom in the other.", "The remaining notes are on the crystal's structure and ground state.", "Another structure of this formula, one from the Materials Project in space group Cm, lies 10 meV per atom below the crystal.", "The magnetic order is undecided, since the runs disagree on how the lowest states rank.", "In its magnetic order, a distortion shifts atoms by up to 0.03 Å, which is averaged out in the structure that is given."]}, "run_times": {"this_property": ["HSE06 single point with band energies (18 atoms, 48 k-points, bands at 6 k-points, spin-polarised): 1.8 min on 16 vCPUs (Intel Xeon)."]}}